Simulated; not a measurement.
{"material": "Hf0.5Zr0.5O2 with La on 6.25% of the cation sites and compensating vacancies on 1.56% of the O sites, as a (111) film at +1% biaxial strain", "wanted": "its permittivity, stiffness and piezoelectric constants", "series": ["Hf0.5Zr0.5O2 with 2 X on cation sites and 1 anion vacancy, in a cell of 32 formula units, as a (111) film at +1% strain: the element X changes", "Hf0.5Zr0.5O2 with 2 La on cation sites and 1 anion vacancy, in a cell of 32 formula units, as a (111) film: the strain changes", "Fluorite oxides with 2 La on cation sites and 1 anion vacancy, in a cell of 32 formula units, as a (111) film at +1% strain: the host changes"], "method": "Plane-wave PAW DFT in our DFT code, at 0 K, in a neutral periodic cell of 32 formula units, Hf15Zr15La2O63, with a smooth cutoff centred at 570 eV (510 in HSE06). Structures were searched with the learned potential PET-MAD, and relaxed on the forces of r²SCAN+rVV10. The cations are in one fixed quasi-random arrangement. Vacancies and guest anions are on the lowest sites that a search of each stress-free phase found. The search for the tetragonal phase leans against forms in which Hf and Zr lose their eighth bond, so such a form can lie lower. The film is a bulk cell with no surfaces, whose plane is held at this strain from the same composition's stress-free polar phase (positive is tensile). It can stretch and shear out of that plane. The other phases are clamped to that plane, each in the lowest of the orientations that fit it best. One that wasn't found may last in an orientation that fits less well. Values in r²SCAN, PBEsol and LDA are each relaxed again in that functional, on its own lattice. Gaps are between the last filled and the first empty level on four k-points that include Γ, after a search for lower electronic states, and HSE06's are on the r²SCAN+rVV10 structures. Optical permittivities and Born charges are by perturbation theory, on k-points that our DFT code refines. The ions' harmonic response, the stiffness and the Berry phases are by finite differences on the k-point (¼, ¼, ¼).", "definitions": "Permittivities are relative and at fixed strain, stiffnesses are at fixed field, and piezoelectric constants are the proper ones. All are those of one domain, with no part from moving walls, hopping defects or a change of phase. Axes 1, 2 and 3 are x, y and z, which lie along or near each cell's a, b and c. In the polar phase a is the long axis, and c points along the polarisation as counted from the fluorite structure. The tetragonal phase has a cell like the fluorite's, and its fourfold axis is that of its largest shift, which is usually a. d33f is along the normal of the film, with the plane across it clamped. A mean is a third of the trace. Stiffnesses are the slopes of the stress in the strained state, and C13 is that of σ3. The effective polar frequency is that at which one vibration with all the Born charges' strength would give the ions' part of the permittivity. The shifts are means along axis 3, for a field or a strain along it, and linearity is tested only there. Coordinations are Hoppe's effective ones.", "known_errors": ["Mean errors of r²SCAN+rVV10 against measurements at room temperature, with marks that were set beforehand: monoclinic and polar fluorites' static permittivity, 17% on 4 values (mark 25%); bulk yttria-stabilised zirconia's static permittivity, 21% on 4 values (mark 20%) and 44% on 1 change with doping, which misses; doped tetragonal and cubic films' static permittivity, 41% on 6 values (mark 25%), which misses; yttria-stabilised zirconia's optical permittivity, 9% on 1 value (mark 10%).", "For HfO2 and its alloys alone, the sizes were off by these amounts: static permittivity −31 to +145% (8 values).", "For ZrO2 and its alloys alone, the sizes were off by these amounts: static permittivity −11 to +27% (6 values); optical permittivity +9% (1 value).", "Laboratories differ by up to about half on these permittivities. Stiffnesses, piezoelectric constants, strained films and uncompensated vacancies weren't checked against measurements.", "Against denser k-meshes, in one or two doped cells, the semilocal permittivities, stiffnesses and e33 moved by 0.2% at most, and the shears' e by under 2%, but the one k-point splits tetragonal HfO2's two equal principal values by up to 6%.", "In 16 polar cells VASP, along our DFT code's patterns of shifts, differed on average by 2.9% in the ions' part of ε33, 3.7% in e33 and 0.6% in C33.", "In 3 doped hafnias, the standard deviation between two or three quasi-random arrangements was 0 to 2% in the monoclinic phase's mean static permittivity, 1 to 5% in the polar one's, 18 to 39% in the tetragonal one's and 7 to 43% in e33.", "In 5 doped zirconias, the standard deviation between two or three quasi-random arrangements was 0 to 1% in the monoclinic phase's mean static permittivity, 1 to 10% in the polar one's, 2 to 7% in the tetragonal one's and 3 to 32% in e33."], "doubts": ["Some of these results are doubtful; see the notes after them."], "phases": {"polar orthorhombic (Pca2₁)": {"mean_static_permittivity": {"r²SCAN+rVV10": 25.2, "r²SCAN": 26.2, "PBEsol": 26.6, "LDA": 24.9}, "static_permittivity_normal_to_the_film": {"r²SCAN+rVV10": 24.5, "r²SCAN": 25.3, "PBEsol": 25.8, "LDA": 24.4}, "static_permittivity_11_22_33": {"r²SCAN+rVV10": [21.7, 26.1, 27.9], "r²SCAN": [22.3, 27.4, 28.9], "PBEsol": [22.9, 28.2, 28.7], "LDA": [21.6, 26.3, 26.8]}, "mean_optical_permittivity": {"r²SCAN+rVV10": 4.85, "r²SCAN": 4.83, "PBEsol": 5.28, "LDA": 5.29}, "e33_C_per_m2": {"r²SCAN+rVV10": -1.4, "r²SCAN": -1.33, "PBEsol": -1.34, "LDA": -1.48}, "e31_C_per_m2": {"r²SCAN+rVV10": -1.99, "r²SCAN": -2.38, "PBEsol": -1.86, "LDA": -1.4}, "e32_C_per_m2": {"r²SCAN+rVV10": -1.85, "r²SCAN": -1.88, "PBEsol": -1.72, "LDA": -1.62}, "e15_C_per_m2": {"r²SCAN+rVV10": -0.33, "r²SCAN": -0.43, "PBEsol": -0.32, "LDA": -0.2}, "e24_C_per_m2": {"r²SCAN+rVV10": 0.63, "r²SCAN": 0.6, "PBEsol": 0.68, "LDA": 0.71}, "d33f_pm_per_V": {"r²SCAN+rVV10": -2.82, "r²SCAN": -2.99, "PBEsol": -2.34, "LDA": -1.84}, "C11_C22_C33_GPa": {"r²SCAN+rVV10": [326, 357, 359], "r²SCAN": [296, 354, 359], "PBEsol": [315, 346, 347], "LDA": [356, 365, 361]}, "C23_C13_C12_GPa": {"r²SCAN+rVV10": [118, 97, 122], "r²SCAN": [116, 86, 109], "PBEsol": [116, 97, 120], "LDA": [125, 115, 141]}, "C44_C55_C66_GPa": {"r²SCAN+rVV10": [83, 74, 107], "r²SCAN": [81, 66, 101], "PBEsol": [77, 68, 101], "LDA": [82, 78, 110]}, "gap_eV": {"r²SCAN+rVV10": 3.95, "r²SCAN": 3.98, "PBEsol": 3.47, "LDA": 3.45, "HSE06": 5.01}, "lattice_constants_A": {"r²SCAN+rVV10": [5.3, 5.088, 5.127], "r²SCAN": [5.318, 5.101, 5.142], "PBEsol": [5.289, 5.082, 5.12], "LDA": [5.242, 5.044, 5.078]}, "what_explains_them_in_r²SCAN+rVV10": {"angles_deg": [90.7, 90.7, 90.7], "volume_per_cation_site_A3": 34.56, "density_g_per_cm3": 8.006, "by_element": {"La": {"coordination": 6.6, "bond_A": 2.402, "bader_charge_e": 2.14, "mean_born_charge_e": 4.29, "shift_against_O_pm_per_MV_per_cm": 1.16, "shift_against_O_pm_per_percent_of_strain": -2.01}, "Hf": {"coordination": 6.7, "bond_A": 2.138, "bader_charge_e": 2.73, "mean_born_charge_e": 5.23, "shift_against_O_pm_per_MV_per_cm": 0.96, "shift_against_O_pm_per_percent_of_strain": -1.02}, "Zr": {"coordination": 6.5, "bond_A": 2.146, "bader_charge_e": 2.68, "mean_born_charge_e": 5.29, "shift_against_O_pm_per_MV_per_cm": 1.0, "shift_against_O_pm_per_percent_of_strain": -1.02}, "O": {"coordination": 3.3, "bond_A": 2.147, "bader_charge_e": -1.36, "mean_born_charge_e": -2.64}}, "mean_stress_in_the_plane_GPa": 3.5, "anions'_mean_polar_shift_A": 0.27, "vacancies'_and_guest_anions'_sites": [{"what": "anion vacancy", "bonded_sites": ["Hf", "La", "Zr"], "nearest_dopant_A": 2.1}], "effective_polar_frequency_per_cm": 284, "ions'_part_of_the_permittivity_33": {"linear": 23.1, "between fields of ±1 MV/cm": 23.1}, "with_the_ions_clamped": {"e33_C_per_m2": 0.59, "C33_GPa": 411}, "ions'_part_of_e33_C_per_m2": {"linear": -1.99, "between strains of ±0.5%": -1.99}}}, "tetragonal (P4₂/nmc)": {"orientation": "It has its fourfold axis at about 55° to the film's normal.", "mean_static_permittivity": {"r²SCAN+rVV10": 33.9, "r²SCAN": 34.9, "PBEsol": 36.2, "LDA": 35.4}, "static_permittivity_normal_to_the_film": {"r²SCAN+rVV10": 28.9, "r²SCAN": 30.2, "PBEsol": 29.8, "LDA": 27.8}, "static_permittivity's_principal_values": {"r²SCAN+rVV10": [21.0, 35.0, 45.6], "r²SCAN": [20.9, 35.8, 47.9], "PBEsol": [22.4, 35.6, 50.7], "LDA": [22.4, 34.5, 49.2]}, "mean_optical_permittivity": {"r²SCAN+rVV10": 4.85, "r²SCAN": 4.82, "PBEsol": 5.27, "LDA": 5.29}, "gap_eV": {"r²SCAN+rVV10": 4.43, "r²SCAN": 4.47, "PBEsol": 3.95, "LDA": 3.93, "HSE06": 5.57}, "lattice_constants_A": {"r²SCAN+rVV10": [5.236, 5.115, 5.137], "r²SCAN": [5.255, 5.127, 5.15], "PBEsol": [5.223, 5.108, 5.129], "LDA": [5.171, 5.069, 5.087]}, "share_of_Hf_and_Zr_with_eight_bonds_of_those_that_vacancies_allow": {"r²SCAN+rVV10": 0.46, "r²SCAN": 0.38, "PBEsol": 0.46, "LDA": 0.46}, "what_explains_them_in_r²SCAN+rVV10": {"angles_deg": [90.3, 91.3, 91.1], "volume_per_cation_site_A3": 34.38, "density_g_per_cm3": 8.048, "by_element": {"La": {"coordination": 7.5, "bond_A": 2.436, "bader_charge_e": 2.15, "mean_born_charge_e": 4.25, "shift_against_O_pm_per_MV_per_cm": 1.25}, "Hf": {"coordination": 6.3, "bond_A": 2.126, "bader_charge_e": 2.73, "mean_born_charge_e": 5.22, "shift_against_O_pm_per_MV_per_cm": 1.44}, "Zr": {"coordination": 6.6, "bond_A": 2.152, "bader_charge_e": 2.69, "mean_born_charge_e": 5.35, "shift_against_O_pm_per_MV_per_cm": 1.44}, "O": {"coordination": 3.3, "bond_A": 2.148, "bader_charge_e": -1.36, "mean_born_charge_e": -2.65}}, "mean_stress_in_the_plane_GPa": 1.8, "anions'_mean_tetragonal_shift_along_a_b_c_A": [0.25, 0.06, 0.01], "vacancies'_and_guest_anions'_sites": [{"what": "anion vacancy", "bonded_sites": ["Hf", "La", "Zr", "Zr"], "nearest_dopant_A": 2.1}], "effective_polar_frequency_per_cm": 238, "ions'_part_of_the_permittivity_33": {"linear": 33.5, "between fields of ±1 MV/cm": 33.8}}}, "monoclinic (P2₁/c)": {"orientation": "It has its long axis (when stress-free) at about 55° to the film's normal, its twofold axis at about 55° to the film's normal and the normal within its obtuse angle.", "mean_static_permittivity": {"r²SCAN+rVV10": 20.5, "r²SCAN": 20.8, "PBEsol": 21.3, "LDA": 20.2}, "static_permittivity_normal_to_the_film": {"r²SCAN+rVV10": 21.6, "r²SCAN": 22.0, "PBEsol": 22.3, "LDA": 21.0}, "static_permittivity's_principal_values": {"r²SCAN+rVV10": [18.2, 20.9, 22.4], "r²SCAN": [18.1, 21.6, 22.7], "PBEsol": [18.6, 22.0, 23.2], "LDA": [18.0, 20.6, 21.9]}, "mean_optical_permittivity": {"r²SCAN+rVV10": 4.87, "r²SCAN": 4.84, "PBEsol": 5.3, "LDA": 5.31}, "gap_eV": {"r²SCAN+rVV10": 3.98, "r²SCAN": 4.03, "PBEsol": 3.51, "LDA": 3.46, "HSE06": 5.03}, "lattice_constants_A": {"r²SCAN+rVV10": [5.122, 5.32, 4.971], "r²SCAN": [5.144, 5.332, 4.984], "PBEsol": [5.115, 5.317, 4.96], "LDA": [5.063, 5.279, 4.921]}, "what_explains_them_in_r²SCAN+rVV10": {"angles_deg": [89.8, 94.6, 90.1], "volume_per_cation_site_A3": 33.75, "density_g_per_cm3": 8.196, "by_element": {"La": {"coordination": 6.1, "bond_A": 2.369, "bader_charge_e": 2.13, "mean_born_charge_e": 4.33, "shift_against_O_pm_per_MV_per_cm": 0.68}, "Hf": {"coordination": 6.6, "bond_A": 2.121, "bader_charge_e": 2.71, "mean_born_charge_e": 5.18, "shift_against_O_pm_per_MV_per_cm": 0.55}, "Zr": {"coordination": 6.5, "bond_A": 2.133, "bader_charge_e": 2.67, "mean_born_charge_e": 5.25, "shift_against_O_pm_per_MV_per_cm": 0.59}, "O": {"coordination": 3.3, "bond_A": 2.129, "bader_charge_e": -1.35, "mean_born_charge_e": -2.62}}, "mean_stress_in_the_plane_GPa": -4.6, "vacancies'_and_guest_anions'_sites": [{"what": "anion vacancy", "bonded_sites": ["Hf", "La", "Zr"], "nearest_dopant_A": 2.1}], "effective_polar_frequency_per_cm": 328, "ions'_part_of_the_permittivity_33": {"linear": 16.0, "between fields of ±1 MV/cm": 16.0}}}}, "changes": {"from": "Hf0.5Zr0.5O2 with La on 6.25% of the cation sites and compensating vacancies on 1.56% of the O sites, as a (111) film at 0% biaxial strain", "the polar phase's static permittivity normal to the film": {"r²SCAN+rVV10": 0.5, "r²SCAN": 0.4, "PBEsol": 0.5, "LDA": 0.6, "methods_agree_on_the_sign": "yes"}, "the polar phase's e33, in C/m²": {"r²SCAN+rVV10": 0.08, "r²SCAN": 0.0, "PBEsol": 0.06, "LDA": 0.12, "methods_agree_on_the_sign": "too close to tell"}, "the polar phase's d33 with its plane clamped, in pm/V": {"r²SCAN+rVV10": 0.73, "r²SCAN": 0.9, "PBEsol": 0.88, "LDA": 0.86, "methods_agree_on_the_sign": "yes"}, "the tetragonal phase's static permittivity normal to the film, with its fourfold axis at about 55° to the film's normal": {"r²SCAN+rVV10": -9.7, "r²SCAN": -10.9, "PBEsol": -10.3, "LDA": -8.4, "methods_agree_on_the_sign": "yes", "note": "In at least one method the other case's tetragonal cell is far from its pure phase."}, "the monoclinic phase's static permittivity normal to the film, with its long axis (when stress-free) at about 55° to the film's normal, its twofold axis at about 55° to the film's normal and the normal within its obtuse angle": {"r²SCAN+rVV10": -1.0, "r²SCAN": -0.9, "PBEsol": -0.8, "LDA": -0.8, "methods_agree_on_the_sign": "yes", "note": "In at least one method the other case's monoclinic cell is far from its pure phase."}}, "r²SCAN+rVV10_structure_of_the_polar_phase": {"cell_A": [[10.6, -0.058, -0.064], [-0.068, 10.175, -0.064], [-0.068, -0.058, 10.254]], "fractional_positions": {"La": "0.9928 0.9983 0.9943; 0.7538 0.5078 0.7519", "Hf": "0.9845 0.9896 0.5006; 0.0203 0.7566 0.2477; 0.9835 0.4889 0.4973; 0.0130 0.2607 0.7476; 0.7365 0.7602 0.4936; 0.7345 0.2557 0.5004; 0.4963 0.7624 0.7391; 0.5145 0.7575 0.2473; 0.4861 0.4881 0.0055; 0.4867 0.4873 0.5047; 0.5143 0.2519 0.7507; 0.2675 0.9925 0.2494; 0.2386 0.7534 0.9998; 0.2340 0.7581 0.4963; 0.2347 0.2629 0.0048", "Zr": "0.0202 0.7515 0.7426; 0.9885 0.4880 0.0000; 0.0165 0.2618 0.2535; 0.7633 0.9867 0.7422; 0.7667 0.9959 0.2571; 0.7383 0.7666 0.0178; 0.7661 0.4914 0.2514; 0.7339 0.2575 0.0026; 0.4841 0.9907 0.9987; 0.4832 0.9923 0.4975; 0.5154 0.2582 0.2511; 0.2598 0.9926 0.7510; 0.2688 0.4868 0.7500; 0.2695 0.4932 0.2543; 0.2342 0.2550 0.5009", "O": "0.8504 0.8369 0.8643; 0.8852 0.8517 0.6209; 0.8674 0.8568 0.3765; 0.8773 0.8467 0.1350; 0.9516 0.5866 0.8180; 0.8276 0.5965 0.5482; 0.9382 0.5876 0.3101; 0.8104 0.5850 0.0448; 0.8733 0.3396 0.8798; 0.8854 0.3536 0.6205; 0.8630 0.3571 0.3762; 0.8850 0.3631 0.1295; 0.9262 0.0872 0.7891; 0.8110 0.0819 0.5567; 0.9365 0.0918 0.3230; 0.8079 0.0984 0.0859; 0.6102 0.8580 0.8743; 0.6276 0.8859 0.6232; 0.6130 0.8896 0.3758; 0.6321 0.8997 0.1283; 0.5872 0.6442 0.5950; 0.6859 0.6629 0.3164; 0.5726 0.6556 0.0761; 0.6068 0.3782 0.8830; 0.6265 0.3784 0.6208; 0.6175 0.3963 0.3765; 0.6336 0.3934 0.1277; 0.6758 0.1428 0.8293; 0.5698 0.1500 0.5777; 0.6792 0.1597 0.3260; 0.5614 0.1588 0.0749; 0.3623 0.8555 0.8709; 0.3788 0.8586 0.6187; 0.3629 0.8561 0.3702; 0.3896 0.8564 0.1213; 0.4609 0.5902 0.8277; 0.3309 0.5986 0.5789; 0.4383 0.5952 0.3313; 0.3252 0.5928 0.0755; 0.3644 0.3572 0.8763; 0.3859 0.3549 0.6267; 0.3678 0.3589 0.3786; 0.3841 0.3563 0.1274; 0.4292 0.0879 0.8217; 0.3176 0.0925 0.5744; 0.4329 0.0919 0.3237; 0.3151 0.0889 0.0711; 0.1242 0.8758 0.8640; 0.1343 0.8927 0.6184; 0.1147 0.8928 0.3747; 0.1471 0.8810 0.1311; 0.1975 0.6503 0.8230; 0.0771 0.6532 0.5681; 0.1850 0.6578 0.3225; 0.0681 0.6608 0.0679; 0.1192 0.3887 0.8772; 0.1354 0.3923 0.6274; 0.1173 0.3943 0.3781; 0.1392 0.4061 0.1273; 0.1726 0.1499 0.8338; 0.0683 0.1583 0.5708; 0.1856 0.1574 0.3239; 0.0754 0.1809 0.0839"}}, "notes_on_the_results": {"doubts": ["In every method the tetragonal cell has distorted with the cell's own period, and only 38 to 46% of the Hf and Zr that could have eight bonds keep them. That can halve its permittivity."]}, "run_times": ["one phase's search with PET-MAD, and its r²SCAN+rVV10 relaxations in our DFT code, 6 runs (95 atoms): 694 to 3,458 s each on 4 vCPUs (AMD EPYC).", "one phase's r²SCAN+rVV10 relaxations in our DFT code as a clamped film, with starts and steps from PET-MAD, 3 runs (95 atoms): 207 to 1,063 s each on 8 vCPUs (AMD EPYC 9755).", "r²SCAN+rVV10 relaxations and responses to fields and strains, for 3 phases, in our DFT code (95 atoms): 11,773 s on 8 vCPUs (Intel Xeon).", "the phases relaxed again in r²SCAN, in our DFT code, with steps from PET-MAD (95 atoms): 267 s on 8 vCPUs (AMD EPYC).", "r²SCAN relaxations and responses to fields and strains, for 3 phases, in our DFT code (95 atoms): 6,077 s on 8 vCPUs (Intel Xeon).", "the phases relaxed again in PBEsol, in our DFT code, with steps from PET-MAD (95 atoms): 307 s on 8 vCPUs (Intel Xeon).", "PBEsol relaxations and responses to fields and strains, for 3 phases, in our DFT code (95 atoms): 6,721 s on 8 vCPUs (Intel Xeon).", "the phases relaxed again in LDA, in our DFT code, with steps from PET-MAD (95 atoms): 615 s on 8 vCPUs (Intel Xeon).", "LDA relaxations and responses to fields and strains, for 3 phases, in our DFT code (95 atoms): 2,874 s on 8 vCPUs (Intel Xeon).", "HSE06 single points in our DFT code, with a search for lower electronic states (95 atoms): 1,314 s on 16 vCPUs (Intel Xeon)."]}